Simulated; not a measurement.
{"formula": "YWO4Br", "space_group": "C2/m", "property": "relaxed structure and formation energy", "method": {"name": "r²SCAN", "program": "dft", "known_error": "On oxides and halides in our tests, it missed measured formation enthalpies by 0.07 eV per atom and volumes by 1% on average. Its competing phases and elements may have used any of our builds. Put on one zero, their energies agreed within 0.13 meV per atom in nine of ten, but about one magnetic run in fifty ended in another state."}, "notes": ["A learned potential took the relaxation's first steps, and DFT finished it. No distortion of lower symmetry was looked for, except any that an order of spins or orbitals brings, so the crystal may be unstable against one.", "The values with spin–orbit coupling rest on a further run, with no atom moved. All the others leave it out.", "The hull is built from a list of measured and predicted phases of these elements, in the same method. Most of those were relaxed by a learned potential and then loosely by DFT, which in a few left the potential's cell as it was.", "In our tests the cohesive energies of 22 transition metals missed by 0.4 eV per atom on average, and a compound carries its elements' errors in proportion.", "A label such as O1 counts that element's sites, in the structure's order.", "The gap in r²SCAN is typically 20 to 30% too narrow, by our tests."], "caution": "Some of these results are doubtful; see the notes after them.", "values": {"formation_energy_eV_per_atom": -2.74, "energy_above_hull_meV_per_atom": 5, "cohesive_energy_eV_per_atom": 6.28, "band_gap_eV": 2.6, "gap_is_direct": false, "least_direct_gap_eV": 2.95, "density_g_per_cm3": 5.52, "volume_Å3_per_atom": 17.9, "magnetic_order": "none", "formation_energy_with_spin_orbit_eV_per_atom": -2.732, "band_gap_with_spin_orbit_eV": 2.56, "least_direct_gap_with_spin_orbit_eV": 2.88, "dimensions_of_bonding": 3, "is_polar": false, "nearest_neighbours_Å": {"W–O": 1.76, "Y–O": 2.28, "Y–Br": 2.88}, "neighbours": {"Y": "6 O (4 at 2.28 to 2.30 and 2 at 2.63 Å) and 2 Br at 2.88 and 2.92 Å [YO₆Br₂ triangular dodecahedron]", "W": "4 O (1 at 1.76, 1 at 1.77 and 2 at 1.79 Å) [WO₄ tetrahedron, angles 100 to 112°]", "O1": "1 W at 1.76 Å and 1 Y at 2.30 Å", "O2": "1 W at 1.77 Å and 1 Y at 2.29 Å", "O3": "1 W at 1.79 Å and 2 Y at 2.28 and 2.63 Å", "Br": "2 Y at 2.88 and 2.92 Å (106° apart)"}, "shortest_distances_of_other_pairs_Å": {"Y–W": 3.37, "W–W": 3.9}, "lowest_mixture_of_other_formulas": [{"formula": "Y2W3O12", "space_group": "C2/c", "share_of_atoms": 0.809, "formation_energy_eV_per_atom": -2.866, "structure_is_by_analogy": true}, {"formula": "YBr3", "space_group": "R-3", "share_of_atoms": 0.191, "formation_energy_eV_per_atom": -2.159, "structure_is_by_analogy": true}], "energy_above_that_mixture_meV_per_atom": -9}, "structure": {"cell": {"a": 10.499, "b": 7.225, "c": 6.916, "beta": 107.21}, "sites": [["Y", "4i", 0.2311, 0, 0.1217], ["W", "4i", 0.3654, 0, 0.7358], ["O", "4i", 0.3019, 0, 0.4702], ["O", "4i", 0.4584, 0, 0.1933], ["O", "8j", 0.1973, 0.3092, 0.1532], ["Br", "4i", 0.0119, 0, 0.7545]], "relaxed_in": "r²SCAN", "before_relaxation": {"source": "a calculated one from the Materials Cloud three-dimensional crystals database, as copied in the data set Massive Atomic Diversity", "space_group": "C2/m", "cell": {"a": 10.452, "b": 7.215, "c": 6.863, "beta": 107.54}, "sites": [["Y", "4i", 0.23, 0, 0.118], ["W", "4i", 0.3651, 0, 0.737], ["O", "4i", 0.3017, 0, 0.4676], ["O", "4i", 0.4565, 0, 0.1895], ["O", "8j", 0.1996, 0.308, 0.1536], ["Br", "4i", 0.0095, 0, 0.7534]]}}, "notes_on_the_results": {"notes": ["In a separate calculation of its elastic constants at 0 K, a strain lowered the structure's energy, so it came out mechanically unstable. These values are for it undistorted.", "Through its 6 O and 2 Br, Y shares edges with 3 Y and 1 W, and corners with 4 W. Through its 4 O, W shares an edge with 1 Y, and corners with 4 Y.", "The formation energy is relative to hcp Y (ferromagnetic in r²SCAN, unlike the real metal; the moments lower that metal by about 40 meV per Y atom), bcc W, O₂ molecules and solid Br₂.", "The crystal lies 5 meV per atom above another structure of this formula, one from the Materials Project in space group P-1. That structure has a formation energy of −2.745 eV per atom and 17.9 Å³ per atom, and is listed with 28 atoms in its primitive cell. On its own mesh of k-points, that structure's gap is 3.0 eV in r²SCAN. The Materials Project or the COD lists a sample in that space group.", "No moments survive from a start with parallel spins.", "The band gap is indirect, from a point near k = (0, 0.42, 0) to the zone-boundary point k = (0, 0, 0.5). The least direct gap lies at a point near k = (0.06, 0, 0.06). Here k is in the reciprocal axes of the conventional cell."]}, "run_times": {"relaxation_and_ground_state": ["r²SCAN single point, 2 runs (14 atoms): 6 s (24 k-points) and 16 s (48 k-points, spin-polarised) on 4 vCPUs (AMD EPYC).", "r²SCAN single point (14 atoms, 180 k-points): 7 s on 16 vCPUs (AMD EPYC).", "r²SCAN relaxation (14 atoms, 48 k-points, 6 steps): 9 s on 16 vCPUs (AMD EPYC).", "r²SCAN single point with band energies (14 atoms, 48 k-points, bands at 62 k-points): 7 s on 16 vCPUs (AMD EPYC).", "r²SCAN single point with band energies, 2 runs (14 atoms, 48 k-points): 12 s (bands at 15 k-points) and 14 s (bands at 27 k-points) on 4 vCPUs (AMD EPYC).", "r²SCAN+SOC single point with band energies (14 atoms, 24 k-points, bands at 13 k-points): 9 s on 16 vCPUs (AMD EPYC).", "Together these used 12 vCPU-minutes."]}}